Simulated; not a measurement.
{"title": "Selective deposition: Ru(chd)(CO)₃ [tricarbonyl(1,3-cyclohexadiene)ruthenium] on a layer of the inhibitor Si(nPr)(OMe)₃ [trimethoxy(propyl)silane] on bare Ru(0001)", "layer": {"each_molecule_binds_by": "Si(nPr)(OMe)₃ → SiC₆H₁₅O₃* + ½ H₂", "molecules_in_the_full_cell": 3, "molecules_per_nm2": 1.9, "note": "The layer is taken as given here, whether or not it would form and last at a process's temperature."}, "notation": "A star marks what is bound to the surface, and an inhibitor's group is written as its formula in square brackets.", "series": [{"series": "Selective deposition: Ru(chd)(CO)₃ [tricarbonyl(1,3-cyclohexadiene)ruthenium] on a layer of Si(nPr)(OMe)₃ [trimethoxy(propyl)silane] on each surface", "what_changes": "the surface"}, {"series": "Selective deposition: each precursor on a layer of Si(nPr)(OMe)₃ [trimethoxy(propyl)silane] on bare Ru(0001)", "what_changes": "the precursor"}, {"series": "Selective deposition: Ru(chd)(CO)₃ [tricarbonyl(1,3-cyclohexadiene)ruthenium] on a layer of each inhibitor on bare Ru(0001)", "what_changes": "the inhibitor"}], "method": {"slab": "The slab was cut from the bulk crystal, with 4 atomic layers. The lowest 2 are held at the bulk's places. Its pattern was then repeated in a wider cell. Learned potentials proposed the layer's packing. For this record DFT relaxed all but the 50 held atoms of the slab's 175 (Ru₁₀₀Si₃C₁₈H₄₅O₉), in a periodic cell of 13.49 by 13.49 Å at 120° (1.57 nm²) that is 30 Å high. Those atoms and that height are the full layer's.", "dft": "Plane-wave PAW DFT, with a cutoff of 540 eV (around which the plane waves fade out), a 2×2 mesh of k-points shifted from Γ by 0.5 and 0.5 of a step, Gaussian smearing of 0.2 eV and a dipole correction. Each gas is one molecule in a box, at the same cutoff. Structures were converged on r²SCAN+rVV10's own forces, to 0.05 eV/Å, or at worst 0.1, unless a doubt says otherwise, by our optimiser, in which a learned potential only chooses the next point. Each energy is then a single point with a search for lower electronic states, magnetic ones included. The values in optB88-vdW and rev-vdW-DF2 are such single points on r²SCAN+rVV10's structures, and not those methods' own minima or saddles.", "search": "The structures were proposed by the potential PET-MAD (PET-MAD-S 1.6, learned from r²SCAN without spin), with D3(BJ) added. For binding, the whole precursor was dropped on the layer from up to 32 starts, and the lowest were briefly annealed with the layer. A reaction's own start counts as bound too, unless the potential's way in to it has a hump that would hinder it. A lower start behind such a hump is noted, or listed as a reaction if it binds by over 1.8 eV. Each search's energies count from the lowest, in DFT, of a few forms of the layer alone, among them any lower one that it had itself made. These reactions were searched, unless a note says otherwise: the sort that is fastest on the clean face and up to two others, at the roomiest places that the layer leaves, and the likeliest of a few sorts of attack on the inhibitor. For each, the precursor was lowered into the layer from up to 32 starts, held with its bonds half made, and annealed. The lowest structures were climbed to saddles, or scanned along those bonds. Where the top was low, the precursor was also drawn back out by stages, to look for a higher point on its way in. DFT then converged the best path's top and its products, but didn't follow the path between them. A saddle has a negative curvature in DFT along the reacting bonds, and may have soft unstable motions besides. Where none was reached, the top is a structure that springs held, without the springs' energy, which can lie above or below the true saddle. Where the way in has a top too, the values are for the one whose free energy at 500 K is estimated to be higher, and each rate takes whichever is higher by its own method and temperature. A second learned potential also annealed some of the best structures, and its structure is used where DFT found that clearly lower. A lower pose or path, or another reaction altogether, may exist.", "states": "All of these are r²SCAN+rVV10's, unless a key names another method. An atom's number is its place in the cell, and a bonded neighbour is any atom within about 1.3 times the sum of the covalent radii, which at a saddle can be a mere contact. Energies count from the surface before the step, with any arriving gas far away. The dipole is the whole cell's, and is positive where its positive end is on top. The room above a site is the mean distance to the inhibitors' nearest heavy atom from points 1.5, 3 and 4.5 Å above it, each counted up to 6 Å. Positions are those of the precursor and the atoms that hold it, with the vacuum along +z.", "rates": "Rates are by transition-state theory, from each named method's energies on r²SCAN+rVV10's structures, with a value for each temperature. The spread is the range of the methods' logarithms. rev-vdW-DF2 and optB88-vdW are close kin, so their agreement shows little. Gases are ideal, with their translation, rigid rotation, symmetry number and spin. Estimated vibrations come from a rule of ours, which turns a gas's rigid motions into soft vibrations and is fitted to calculated ones, so their prefactors are only typical ones. On 919 calculated states, most of them outside that fit, it misses the free energy's thermal part by 12% on average (about 13-fold in a rate at 280 °C), and by far more with bulky ligands, so it's shifted to match a like calculated state where there is one. For a bulky precursor that is bonded or reacting on an insulator's layer, that shift instead comes from fits of ours to how tightly its structure is held, made on about 4,000 calculated states. With each face left out in turn, they miss those states' thermal part by 5% on average (about threefold in a rate at 250 °C). They're less sure in the most crowded states, and at a top that is no saddle. On a conductor's layer the same fits are used, and are less sure, since they were made on insulators. They're corrected there by half of their mean miss on the clean face, for that precursor or else for others. Every site is taken to cover 0.2 nm², to match the calculated one, to ignore its neighbours and to trap each molecule that strikes it while it's empty. Desorption follows from that by detailed balance. “At once” marks a constant over kT/h, about 10¹³ s⁻¹, where this theory fails and no spread is given. A reaction's rate is how fast an unreacted site is converted for good, if that were its only reaction. A product can fall back until its by-product leaves, or until a further step uses it up, which is assumed to take a second. Only the time that a site spends unreacted is counted, unless a reaction's note says otherwise, so a rate can exceed that step's. A reaction with no barrier, whose product lies below the bound molecule, is taken straight from the gas, with no wait as that molecule, so its rate is an upper limit. An H atom that splits off an arriving molecule on a metal is assumed not to return. The rate includes the wait for a molecule, so it can't exceed the collisions, and methods that all reach that limit may still differ on the barrier. Tunnelling, other conformers and a weakly bound molecule's free gliding are left out, so the spread isn't the whole error. These are single steps on an ideal face, and not rates of growth. An unbonded top on the way in has a loose molecule's estimate, plus 0.14 eV at 500 K, which is the mean excess of six such tops' own vibrations on oxides."}, "known_errors": ["This method's transition states missed our check against measurements: r²SCAN+rVV10 put 18 of 19, mostly of small molecules on silicon and metals, lower against the gas than experiments do, and was off by 0.38 eV on average (76% of their mean size, or 3.7 decades in a rate at 250 °C), and rev-vdW-DF2 by 0.30 eV (59%). A second check judged r²SCAN+rVV10's mean errors by pass marks that we fixed beforehand. Its measurements are mostly of small molecules, and its desorptions mostly of weakly bound ones, near 200 K. The 55 free-energy barriers to desorption from metals were 22% off, mostly too high, which passes, but is no better than guessing one value for all (rev-vdW-DF2 was 30% off, mostly too low, and misses). Without Au and Ag r²SCAN+rVV10's error is 32%, which would miss. The 31 on bare oxides and graphite were 18% off, which passes (rev-vdW-DF2 was 29% off, and misses). The 20 prefactors of desorption were 1.5 decades off, mostly too high, which only just passes, but is no better than guessing one value for all. The 16 free-energy barriers to a first reaction on metals were 26% off, mostly too low, which misses (rev-vdW-DF2 was 26% off, mostly too low, and misses). The 14 free-energy barriers to a layer's decomposition on metals were 51% off, mostly too high, which misses, and is no better than guessing one value for all (rev-vdW-DF2 was 50% off, and misses). The worst was four times too high, in a perfect layer that left its fragments no free site, and 3 more layers gave no value. The 10 chances that a precursor reacts at a collision were 4.2 decades off, too high in 8, which misses, and is no better than guessing one value for all (rev-vdW-DF2 was 4.0 decades off, too high in 8, and misses). About half of those references are our estimates from the dose that saturates a face, whereas the calculation is for its best site. The 12 chances that H₂ or CH₄ reacts at a collision with a metal were 1.6 decades off, too high in 12, which passes (rev-vdW-DF2 was 1.0 decades off, too high in 10, and passes). The 43 full layers' densities were 27% off, which misses. On metals the outcome was right for 42 of 43 molecules that react on heating, and 18 of 27 that leave whole, which misses. Another 5 of its slowest cases hadn't ended. No rate was checked for a precursor of Mo, Ru or Hf, on a native oxide, or for any precursor on a layer.", "The layer is one packing in a small periodic cell, on an ideal slab, and a missing molecule repeats in every cell. A real layer has a range of gaps, and boundaries and dirt, and can spread aside to make room. A co-reactant can also change it, as by hydrolysing a silane's remaining ligands. So these numbers don't say whether a real film grows. No barrier in a layer has been checked against a measurement.", "Forty cases on layers were searched again, from another seed and with twice the effort. In r²SCAN+rVV10, 76 bound states moved by 0.06 eV on average (5% of the binding), and three were lower by 0.2 to 0.9 eV. 126 reactions' tops moved by 0.15 eV (13% of their mean distance from the gas's level): 12 were lower by 0.2 to 1.3 eV, and 14 higher by 0.2 to 1.0. So the fastest rate at 250 °C moved over a hundredfold on 17 of 75 faces. Both searches share their potentials and their rules for sites, and can miss the same path.", "Outside the rates, energies are electronic ones, extrapolated to no smearing, with no zero-point, thermal or entropy terms and no spin–orbit coupling. They hold for this slab and coverage, and the slab's size wasn't varied for this case.", "These are calculated steps on ideal slabs, and no forecast of whether or where a film grows, even where the methods agree. A rule that we built on such steps called 22 of 50 published cases of selective deposition rightly (44%), where always saying “no selectivity” gets 25."], "on_the_full_layer": {"the_layer_alone": {"room_above_the_roomiest_site_Å": 2.7, "work_function_eV": 2.79, "dipole_e_Å": 2.05}, "binding": {"value": {"quantity": "adsorption energy of the whole precursor, which is negative where it binds", "eV": {"r²SCAN+rVV10": -0.71, "optB88-vdW": -0.83, "rev-vdW-DF2": -0.58}, "agreement": "The slab's 3 methods with dispersion agree on the sign, and span 0.25 eV, or 35% of r²SCAN+rVV10's value."}, "held_by": "no bond or hydrogen bond, going by distances", "shortest_distances_Å": {"its H to an inhibitor's H": 2.18}, "height_of_its_Ru_above_the_undisturbed_layer's_highest_heavy_atom_Å": 1.7, "bader_charge_of_the_bound_molecule_e": -0.01, "notes_on_the_results": {"doubts": ["The whole precursor binds more strongly once it has entered between the inhibitors, which is listed as a reaction."]}}, "reactions": [{"sort": "scission of its Ru–CO bond", "equation": "Ru(chd)(CO)₃ → Ru(chd)(CO)₂* + CO*"}, {"sort": "scission of one of its C–H bonds", "equation": "Ru(chd)(CO)₃ → C₉H₇O₃Ru* + H*, by C–H scission"}, {"sort": "an attack at a lone pair of the inhibitor's O", "equation": "[C₆H₁₅O₃Si]* + Ru(chd)(CO)₃ → [C₆H₁₅O₃Si]Ru(chd)(CO)₂* + CO", "outcome": "DFT converged a saddle, which in the learned potential leads from the whole precursor to the products. On the way in between the inhibitors, the potential found no hump that lay above both its own top of the reaction and a level 1.1 eV under the gas.", "values": [{"quantity": "energy of the saddle, from the layer and the gas apart", "eV": {"r²SCAN+rVV10": 1.34, "optB88-vdW": 1.1, "rev-vdW-DF2": 1.43}, "agreement": "The slab's 3 methods with dispersion agree on the sign, and span 0.33 eV, or 25% of r²SCAN+rVV10's value."}, {"quantity": "barrier, from the bound precursor to the saddle", "eV": {"r²SCAN+rVV10": 2.05, "optB88-vdW": 1.94, "rev-vdW-DF2": 2.01}, "agreement": "The slab's 3 methods with dispersion span 0.11 eV, or 5% of r²SCAN+rVV10's value."}, {"quantity": "reaction energy with all the products on the surface, from the layer and the gas apart", "eV": {"r²SCAN+rVV10": 1.08, "optB88-vdW": 0.86, "rev-vdW-DF2": 1.19}, "agreement": "The slab's 3 methods with dispersion agree on the sign, and span 0.33 eV, or 31% of r²SCAN+rVV10's value."}, {"quantity": "reaction energy with its last product in the gas, from the layer and the gas apart", "eV": {"r²SCAN+rVV10": 1.26, "optB88-vdW": 1.1, "rev-vdW-DF2": 1.36}, "agreement": "The slab's 3 methods with dispersion agree on the sign, and span 0.26 eV, or 21% of r²SCAN+rVV10's value."}], "states": [{"state": "the reaction's top", "energy_eV": 1.34, "lengths_Å": {"Ru176–O137": 2.88, "Ru176–C191": 3.29}, "height_of_its_Ru_above_the_undisturbed_layer's_highest_heavy_atom_Å": 1.5, "bonded_neighbours_Å": {"O137": "C136 1.43, Si126 1.68", "Ru176": "C195 1.88, C193 1.88, C181 2.14, C180 2.15, C182 2.26, C179 2.27", "C191": "O192 1.13"}, "bader_charges_e": {"O137": -1.39, "Ru176": 0.8, "C191": 1.17}, "work_function_eV": 2.78, "dipole_e_Å": 2.06}, {"state": "the products on the surface", "energy_eV": 1.08, "lengths_Å": {"Ru176–O137": 2.37, "Ru176–C191": 4.92}, "height_of_its_Ru_above_the_undisturbed_layer's_highest_heavy_atom_Å": 0.9, "bonded_neighbours_Å": {"O137": "C136 1.44, Si126 1.70, Ru176 2.37", "Ru176": "C193 1.89, C195 1.89, C180 2.13, C181 2.14, C179 2.23, C182 2.24, O137 2.37", "C191": "O192 1.13"}, "bader_charges_e": {"O137": -1.37, "Ru176": 0.86, "C191": 1.21}, "work_function_eV": 2.94, "dipole_e_Å": 1.92}, {"state": "the surface without what leaves", "energy_eV": 1.26, "lengths_Å": {"Ru176–O137": 2.38}, "height_of_its_Ru_above_the_undisturbed_layer's_highest_heavy_atom_Å": 0.9, "bonded_neighbours_Å": {"O137": "C136 1.44, Si126 1.70, Ru176 2.38", "Ru176": "C195 1.89, C193 1.89, C180 2.13, C181 2.14, C179 2.24, C182 2.24, O137 2.38"}, "bader_charges_e": {"O137": -1.37, "Ru176": 0.86}, "work_function_eV": 2.93, "dipole_e_Å": 1.93}]}, {"sort": "the whole precursor's entry between the inhibitors, to bind there", "equation": "Ru(chd)(CO)₃ → Ru(chd)(CO)₃*, between the inhibitors"}], "rates": {"celsius": [150, 250, 350], "gas_pressure_Pa": 10, "log10_collisions_with_a_site_per_second": [4.2, 4.2, 4.1], "the_whole_molecule": {"vibrations": "estimated", "entropy_of_adsorption_J_per_mol_K_at_250_C_and_1_bar": -194, "desorption": {"log10_prefactor_per_second_at_250_C": 18.1, "arrhenius_activation_energy_eV_at_250_C": {"r²SCAN+rVV10": 0.59, "optB88-vdW": 0.72}, "log10_rate_constant_per_second": {"r²SCAN+rVV10": [11.0, 12.3, "at once"], "rev-vdW-DF2": [12.5, "at once", "at once"], "optB88-vdW": [9.4, 11.1, 12.2], "spread": [3.1, null, null]}}, "log10_share_of_sites_taken_if_it_did_not_react": {"r²SCAN+rVV10": [-6.8, -8.2, -9.1], "rev-vdW-DF2": [-8.3, -9.4, -10.2], "optB88-vdW": [-5.2, -7.0, -8.1], "spread": [3.1, 2.4, 2.1]}}, "reactions": [{"equation": "Ru(chd)(CO)₃ → Ru(chd)(CO)₂* + CO*"}, {"equation": "Ru(chd)(CO)₃ → C₉H₇O₃Ru* + H*, by C–H scission"}, {"equation": "[C₆H₁₅O₃Si]* + Ru(chd)(CO)₃ → [C₆H₁₅O₃Si]Ru(chd)(CO)₂* + CO, where the inhibitor's group is in square brackets", "vibrations": "estimated", "over_its_transition_state_from_the_bound_molecule": {"log10_prefactor_per_second_at_250_C": 12.8, "log10_rate_constant_per_second": {"r²SCAN+rVV10": [-10.8, -6.3, -3.2], "rev-vdW-DF2": [-10.2, -5.9, -2.9], "optB88-vdW": [-9.5, -5.2, -2.3], "spread": [1.3, 1.1, 0.9]}}, "log10_rate_per_site_per_second_if_it_were_the_only_reaction": {"r²SCAN+rVV10": [-17.6, -14.5, -12.4], "rev-vdW-DF2": [-18.5, -15.3, -13.0], "optB88-vdW": [-14.7, -12.2, -10.4], "spread": [3.8, 3.1, 2.6]}}, {"equation": "Ru(chd)(CO)₃ → Ru(chd)(CO)₃*, between the inhibitors"}]}}, "on_the_layer_with_one_molecule_missing": {"the_layer_alone": {"room_above_the_roomiest_site_Å": 4.0, "work_function_eV": 3.21, "dipole_e_Å": 1.7}, "binding": {"value": {"quantity": "adsorption energy of the whole precursor, which is negative where it binds", "eV": {"r²SCAN+rVV10": -1.12, "optB88-vdW": -1.19, "rev-vdW-DF2": -0.93}, "agreement": "The slab's 3 methods with dispersion agree on the sign, and span 0.26 eV, or 23% of r²SCAN+rVV10's value."}, "held_by": "no bond or hydrogen bond, going by distances", "shortest_distances_Å": {"its C to the face's Ru": 3.07}, "height_of_its_Ru_above_the_undisturbed_layer's_highest_heavy_atom_Å": -0.2, "bader_charge_of_the_bound_molecule_e": -0.15}, "reactions": [{"sort": "scission of its Ru–CO bond", "equation": "Ru(chd)(CO)₃ → Ru(chd)(CO)₂* + CO*", "outcome": "DFT converged a saddle. On the way in between the inhibitors, the potential found no hump that lay above both its own top of the reaction and a level 1.1 eV under the gas. That top lies below the bound precursor, so no barrier from there was found.", "doubts": ["Some of these results are doubtful; see the notes after them."], "values": [{"quantity": "energy of the saddle, from the layer and the gas apart", "eV": {"r²SCAN+rVV10": -4.15, "optB88-vdW": -3.39, "rev-vdW-DF2": -3.47}, "agreement": "The slab's 3 methods with dispersion agree on the sign, and span 0.76 eV, or 18% of r²SCAN+rVV10's value."}, {"quantity": "that top less the same reaction's on the clean face, each from its own reactants apart, in its own cell and at its own best site, which needn't be the same one", "eV": {"r²SCAN+rVV10": -0.09, "optB88-vdW": -0.17, "rev-vdW-DF2": -0.04}, "agreement": "The slab's 3 methods with dispersion agree on the sign, and span 0.13 eV, about a value near zero."}, {"quantity": "reaction energy with all the products on the surface, from the layer and the gas apart", "eV": {"r²SCAN+rVV10": -4.49, "optB88-vdW": -3.73, "rev-vdW-DF2": -3.83}, "agreement": "The slab's 3 methods with dispersion agree on the sign, and span 0.76 eV, or 17% of r²SCAN+rVV10's value."}], "states": [{"state": "the reaction's top", "energy_eV": -4.15, "lengths_Å": {"Ru151–C168": 2.62, "C168–Ru100": 2.03}, "height_of_its_Ru_above_the_undisturbed_layer's_highest_heavy_atom_Å": -2.9, "bonded_neighbours_Å": {"Ru100": "C168 2.03, 9 Ru at 2.59 to 2.79", "Ru151": "C166 2.02, C170 2.07, C156 2.15, C155 2.15, C157 2.18, C154 2.23, Ru91 2.68, Ru96 2.75, Ru92 2.91", "C168": "O169 1.23, Ru100 2.03, Ru96 2.03, Ru80 2.26"}, "bader_charges_e": {"Ru100": 0.09, "Ru151": 0.66, "C168": 0.47}, "work_function_eV": 3.23, "dipole_e_Å": 1.66}, {"state": "the products on the surface", "energy_eV": -4.49, "lengths_Å": {"Ru151–C168": 3.73, "C168–Ru100": 2.11}, "height_of_its_Ru_above_the_undisturbed_layer's_highest_heavy_atom_Å": -3.0, "bonded_neighbours_Å": {"Ru100": "C168 2.11, 9 Ru at 2.60 to 2.76", "Ru151": "C166 1.94, C155 2.15, C156 2.16, C154 2.18, C157 2.19, C170 2.23, Ru92 2.60, Ru91 2.78", "C168": "O169 1.21, Ru96 2.06, Ru80 2.08, Ru100 2.11"}, "bader_charges_e": {"Ru100": 0.08, "Ru151": 0.6, "C168": 0.56}, "work_function_eV": 3.36, "dipole_e_Å": 1.55}], "positions_Å": {"the reaction's top": "Ru80 -5.38 12.49 12.35; Ru86 -4.07 5.43 12.32; Ru91 -5.37 7.79 12.33; Ru92 -8.09 7.78 12.41; Ru96 -6.76 10.13 12.45; Ru97 -9.45 10.13 12.30; Ru100 -3.97 10.09 12.37; Ru151 -6.44 8.55 14.67; C152 -8.37 7.97 16.96; C153 -8.16 9.48 17.12; C154 -6.95 9.93 16.35; C155 -5.71 9.26 16.57; C156 -5.84 7.84 16.62; C157 -7.15 7.33 16.34; H158 -8.59 7.48 17.92; H159 -9.23 7.78 16.31; H160 -8.01 9.73 18.18; H161 -9.04 10.03 16.79; H162 -6.89 10.98 16.09; H163 -4.75 9.75 16.58; H164 -4.98 7.20 16.68; H165 -7.22 6.27 16.14; C166 -8.27 9.03 13.98; O167 -9.27 9.63 14.43; C168 -5.32 10.72 13.75; O169 -5.10 11.53 14.64; C170 -5.36 6.89 14.06; O171 -4.79 5.92 14.54"}, "notes_on_the_results": {"doubts": ["Its saddle wasn't followed down to the reactants and the products."]}}, {"sort": "the reaction of a pose as DFT relaxed it", "equation": "Ru(chd)(CO)₃ → its products* (Ru–C parted)", "outcome": "A pose that the learned potential had reached from the gas, with springs keeping the precursor whole, reacted as DFT relaxed it. No barrier before that pose was searched for.", "values": [{"quantity": "reaction energy with all the products on the surface, from the layer and the gas apart", "eV": {"r²SCAN+rVV10": -4.39, "optB88-vdW": -3.59, "rev-vdW-DF2": -3.72}, "agreement": "The slab's 3 methods with dispersion agree on the sign, and span 0.80 eV, or 18% of r²SCAN+rVV10's value."}], "states": [{"state": "the products on the surface", "energy_eV": -4.39, "height_of_its_Ru_above_the_undisturbed_layer's_highest_heavy_atom_Å": -3.0, "bonded_neighbours_Å": {"Ru151": "C166 1.97, C168 2.03, C155 2.16, C154 2.18, C156 2.20, C157 2.26, C170 2.37, Ru91 2.68, Ru92 2.72, Ru96 2.85"}, "bader_charges_e": {"Ru151": 0.7}, "work_function_eV": 3.19, "dipole_e_Å": 1.69}]}], "not_searched": ["No further reaction was searched, since in the learned potential the precursor reacts freely with the face itself."], "rates": {"celsius": [150, 250, 350], "gas_pressure_Pa": 10, "log10_collisions_with_a_site_per_second": [4.2, 4.2, 4.1], "the_whole_molecule": {"vibrations": "estimated", "entropy_of_adsorption_J_per_mol_K_at_250_C_and_1_bar": -194, "desorption": {"log10_prefactor_per_second_at_250_C": 18.1, "arrhenius_activation_energy_eV_at_250_C": {"r²SCAN+rVV10": 1.01, "rev-vdW-DF2": 0.81, "optB88-vdW": 1.08}, "log10_rate_constant_per_second": {"r²SCAN+rVV10": [6.0, 8.3, 9.9], "rev-vdW-DF2": [8.4, 10.2, 11.5], "optB88-vdW": [5.2, 7.6, 9.3], "spread": [3.2, 2.6, 2.2]}}, "log10_share_of_sites_taken_if_it_did_not_react": {"r²SCAN+rVV10": [-1.8, -4.2, -5.8], "rev-vdW-DF2": [-4.2, -6.1, -7.4], "optB88-vdW": [-1.0, -3.5, -5.2], "spread": [3.2, 2.6, 2.2]}}, "reactions": [{"equation": "Ru(chd)(CO)₃ → Ru(chd)(CO)₂* + CO*", "vibrations": "estimated", "over_its_transition_state_from_the_bound_molecule": {"log10_rate_constant_per_second": {"r²SCAN+rVV10": ["at once", "at once", "at once"], "rev-vdW-DF2": ["at once", "at once", "at once"], "optB88-vdW": ["at once", "at once", "at once"]}}, "log10_reverse_rate_constant_per_second": {"r²SCAN+rVV10": [8.8, 9.5, 10.0], "rev-vdW-DF2": [8.6, 9.4, 9.9], "optB88-vdW": [8.8, 9.5, 10.0], "spread": [0.2, 0.1, 0.1]}, "log10_chance_that_a_colliding_molecule_reacts_before_it_leaves": {"r²SCAN+rVV10": [0.0, 0.0, 0.0], "rev-vdW-DF2": [0.0, 0.0, 0.0], "optB88-vdW": [0.0, 0.0, 0.0], "spread": [0.0, 0.0, 0.0]}, "log10_rate_per_site_per_second_if_it_were_the_only_reaction": {"r²SCAN+rVV10": [4.2, 4.2, 4.1], "rev-vdW-DF2": [4.2, 4.2, 4.1], "optB88-vdW": [4.2, 4.2, 4.1], "spread": [0.0, 0.0, 0.0]}}, {"equation": "Ru(chd)(CO)₃ → its products* (Ru–C parted)", "note": "No barrier was found on the path to its product, so its rate is an upper limit.", "vibrations": "estimated", "log10_rate_per_site_per_second_if_it_were_the_only_reaction": {"r²SCAN+rVV10": [4.2, 4.2, 4.1], "rev-vdW-DF2": [4.2, 4.2, 4.1], "optB88-vdW": [4.2, 4.2, 4.1], "spread": [0.0, 0.0, 0.0]}}]}}, "run_times": ["annealing of the layer with the learned potential PET-MAD and D3(BJ), 2 runs (150 to 175 atoms): 318 to 450 s each on 16 vCPUs (AMD EPYC, Intel Xeon).", "search for the precursor's poses on the layer with the learned potential PET-MAD and D3(BJ), 2 runs (171 to 196 atoms): 966 to 1,132 s each on 16 vCPUs (AMD EPYC, Intel Xeon).", "search for the precursor's reaction in the layer with the learned potential PET-MAD and D3(BJ), 4 runs (171 to 196 atoms): 3,383 to 4,985 s each on 16 vCPUs (AMD EPYC, Intel Xeon).", "r²SCAN+rVV10 relaxation of a molecule in the DFT code, with the learned potential PET-MAD choosing the steps, 2 runs (2 to 21 atoms): 14 to 39 s each on 8 vCPUs (AMD EPYC).", "r²SCAN+rVV10 single point of a molecule in the DFT code, with a search for lower electronic states, 2 runs (2 to 21 atoms): 18 to 40 s each on 8 vCPUs (AMD EPYC).", "r²SCAN+rVV10 relaxation, with the learned potential PET-MAD choosing the steps, 20 runs (150 to 196 atoms): 123 to 1,770 s each on 16 vCPUs (AMD EPYC, Intel Xeon).", "anneals by molecular dynamics, and relaxations with a learned potential, and not DFT, 8 runs (171 to 196 atoms): 108 to 321 s each on one shared H100.", "r²SCAN+rVV10 single point, with a search for lower electronic states, 16 runs (150 to 196 atoms): 1,663 to 8,345 s each on 16 vCPUs (AMD EPYC, Intel Xeon).", "r²SCAN+rVV10 held relaxation, with the learned potential PET-MAD choosing the steps (196 atoms): 523 s on 16 vCPUs (AMD EPYC).", "a run of the DFT code that needed more memory, 2 runs (150 to 196 atoms): 1,056 to 1,341 s each on 16 vCPUs (AMD EPYC).", "r²SCAN+rVV10 single point, with a search for lower electronic states, 2 runs (196 atoms): 660 to 1,237 s each on 32 vCPUs (AMD EPYC).", "r²SCAN+rVV10 search for a saddle in the DFT code, with the learned potential PET-MAD choosing the steps, 6 runs (171 to 196 atoms): 939 to 5,768 s each on 16 vCPUs (AMD EPYC, Intel Xeon).", "r²SCAN+rVV10 relaxation, with the learned potential PET-MAD choosing the steps (196 atoms): 2,093 s on 32 vCPUs (Intel Xeon).", "rev-vdW-DF2 single point, with a search for lower electronic states, 16 runs (150 to 196 atoms): 778 to 5,061 s each on 16 vCPUs (AMD EPYC, Intel Xeon).", "optB88-vdW single point, with a search for lower electronic states, 15 runs (171 to 196 atoms): 819 to 4,657 s each on 16 vCPUs (AMD EPYC, Intel Xeon).", "rev-vdW-DF2 single point of a molecule in the DFT code, with a search for lower electronic states, 2 runs (2 to 21 atoms): 12 to 34 s each on 8 vCPUs (AMD EPYC).", "optB88-vdW single point of a molecule in the DFT code, with a search for lower electronic states, 2 runs (2 to 21 atoms): 10 to 30 s each on 8 vCPUs (AMD EPYC).", "optB88-vdW single point, with a search for lower electronic states (150 atoms): 570 s on 32 vCPUs (AMD EPYC)."]}